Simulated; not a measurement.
{"formula": "CuAg4Zn5", "space_group": "P4/mmm", "property": "optical response and colour of a metal", "method": {"name": "r²SCAN", "program": "dft", "known_error": "In our tests on 21 metals, its reflectance near 633 nm missed the measured one by 4 percentage points in the median, but by 19 to 28 in copper, TiN and AuAl₂, and in an earlier test by 38 in VN."}, "notes": ["The spectrum is that of independent particles, without local fields or spin–orbit coupling. The free electrons' damping isn't calculated, but taken as 0.1 eV. The transitions between bands are smeared by 0.1 eV, and their lifetimes, which would smooth peaks and dips, are left out.", "A reflectance is a flat surface's at normal incidence, and the colour is that of its mirror reflection in daylight. They and ε are means over polarisations. The film is free-standing and has that mean ε, and the sunlight is AM1.5G. The sphere is far smaller than the wavelength, and a value for a range is a mean over photon energy. The dip is the lowest clear local minimum from 390 to 750 nm, and its place is only rough.", "r²SCAN puts the filled d bands of Ag too high, so any transitions from them begin too low, in a true metal by some tenths of an eV.", "The lowest plasmon is taken as the first energy at which ε₁ rises through zero with an ε₂ under 2, or under 5 if that zero is sharp. The strongest peak of energy loss can lie far higher. Over 8 eV ε₁ often grazes zero, so the plasmon can be many eV wide, and another zero could have counted. Its energy hasn't been tested against measurement."], "values": {"unscreened_plasma_energy_of_free_electrons_eV": 9.0, "least_unscreened_plasma_energy_over_polarisations_eV": 8.57, "polarisation_of_plasmon_and_onset": "none, as they are those of the mean ε", "lowest_plasmon_eV": 10.54, "interband_onset_eV": null, "reflectance_percent": {"450 nm": 58, "550 nm": 64, "633 nm": 78, "650 nm": 83}, "permittivity_at_633_nm": {"ε1": -11, "ε2": 5.8}, "dip_in_reflectance": {"wavelength_nm": 410, "reflectance_percent": 56}, "interband_ε2": {"0.5 eV": 42, "0.75 eV": 12, "1 eV": 3.8, "1.25 eV": 1.9, "1.5 eV": 1.3, "2 eV": 5.7, "3 eV": 9.9, "5 eV": 3.5}, "plasmonic_quality_−ε1/ε2_at_633_nm": 1.9, "colour_CIELAB": {"L*": 85, "a*": 5, "b*": 7, "C*": 8}, "sunlight_absorbed_by_an_opaque_piece_percent": 17, "daylight_through_a_10_nm_film_percent": 38, "width_of_hyperbolic_range_eV": 0.0, "absorption_of_a_small_sphere_in_water_um2_per_um3": {"400 to 700 nm": 22, "700 to 1350 nm": 0.68}, "mean_interband_ε2_from_800_to_2500_nm": 8.3}, "structure": {"cell": {"a": 2.975, "c": 16.826}, "sites": [["Cu", "1a", 0, 0, 0], ["Ag", "2g", 0, 0, 0.1877], ["Ag", "2g", 0, 0, 0.3961], ["Zn", "1d", 0.5, 0.5, 0.5], ["Zn", "2h", 0.5, 0.5, 0.0833], ["Zn", "2h", 0.5, 0.5, 0.2917]], "relaxed_in": "r²SCAN", "starting_structure": "a calculated one from the Alexandria database"}, "ground_state": {"method": "r²SCAN", "program": "dft", "energy_above_hull_meV_per_atom": 22, "magnetic_order": "none"}, "notes_on_the_results": {"notes": ["The free electrons' plasma energy is 9.00 eV (9.2 across c and 8.6 along c). With the transitions between bands, the lowest plasmon lies at 10.54 eV, where the mean ε₁ rises through zero and ε₂, with the free electrons' part, is 1.7.", "Up to 8 eV, the mean ε₂ of the transitions between bands has a local peak of 10 at 3.2 eV. It is already over 1 at 0.3 eV, the lowest energy that is looked at, so no onset is given. A clear window, in which it stays under 1 just above the plasmon, is looked for only where the plasmon lies under 5 eV.", "At 633 nm, depending on the polarisation, it reflects 80% across c and 73% along c, a contrast of 7 points.", "The absorption of a small sphere of it in water has no strong, clear peak between 0.5 and 5 eV, but rises to 141 μm² per μm³ by 5 eV. The sphere's plasmon needs ε₁ near −3.5 and a small ε₂."]}, "run_times": {"this_property": ["r²SCAN single point with independent-particle optics (10 atoms, 400 k-points, 126 bands, k·p interpolation between the k-points): 2.3 min on 4 vCPUs (AMD EPYC)."]}}